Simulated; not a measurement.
{"material": "amorphous W₇₄Ni₂₆", "nominal_atomic_percent": {"Ni": 26.0, "W": 74.0}, "how_its_cells_were_made": "The learned potential PET-MAD-S 1.6 cooled 6 melts of about 100 atoms (starting temperature 2700 to 3100 K) at 22 to 65 K/ps, with its pressure corrected to DFT's, to 45% of their starting temperature, and then to 300 K in a few ps. VASP, in r²SCAN at one k-point, without spin, then relaxed each glass's atoms and volume at 0 K. So fast a quench leaves more disorder than a real glass has, and the composition may really crystallise or unmix.", "cell": "Number 2 of 6. One cell's values scatter about the glass's.", "atoms_in_the_cell": {"Ni": 26, "W": 74}, "structure": {"method": "A learned potential's quench, relaxed in r²SCAN by VASP.", "cubic_cell_side_angstrom": 11.405, "positions_angstrom": {"Ni": [[0.12, 6.42, 8.59], [0.86, 4.89, 3.44], [7.48, 9.14, 2.01], [2.15, 5.83, 1.56], [9.77, 1.3, 4.21], [5.59, 8.93, 6.37], [4.91, 2.22, 4.72], [3.75, 6.48, 11.19], [11.19, 0.57, 0.8], [9.78, 6.29, 2.92], [2.21, 9.79, 3.16], [7.18, 7.29, 7.01], [8.32, 6.03, 4.97], [8.04, 9.46, 6.15], [10.81, 4.35, 7.17], [2.61, 6.93, 9.09], [10.2, 10.63, 5.6], [1.58, 1.98, 7.04], [5.54, 11.09, 7.68], [3.23, 0.11, 8.9], [0.09, 2.95, 8.79], [1.89, 11.29, 10.9], [7.6, 5.99, 9.2], [7.64, 7.86, 11.17], [3.62, 10.44, 1.21], [1.93, 5.04, 5.6]], "W": [[8.18, 10.56, 3.85], [7.25, 9.3, 8.55], [8.14, 0.59, 6.25], [8.83, 0.25, 1.49], [6.96, 4.06, 1.59], [3.87, 0.21, 3.58], [10.5, 1.47, 6.95], [7.48, 0.89, 8.89], [9.46, 8.27, 4.37], [4.79, 5.86, 2.2], [7.44, 3.7, 10.38], [3.6, 0.68, 6.41], [1.94, 0.75, 1.99], [2.6, 2.59, 9.42], [3.88, 1.25, 11.4], [8.89, 5.82, 0.46], [7.3, 6.77, 2.54], [7.31, 1.76, 3.46], [9.54, 7.85, 9.63], [10.15, 4.63, 9.98], [4.65, 3.78, 11.32], [6.73, 1.55, 0.27], [9.35, 2.86, 0.95], [0.61, 2.58, 11.25], [1.1, 10.55, 7.03], [1.07, 0.48, 4.71], [0.04, 2.43, 2.67], [6.44, 4.93, 6.87], [0.03, 3.23, 5.16], [6.6, 4.32, 4.17], [3.06, 7.98, 1.64], [6.14, 5.95, 11.27], [9.21, 6.01, 7.33], [9.61, 1.53, 10.18], [0.41, 7.16, 11.08], [5.45, 8.57, 0.61], [3.56, 9.21, 8.01], [8.78, 3.43, 5.61], [4.07, 6.49, 6.8], [5.97, 11.14, 1.86], [11.29, 4.94, 1.18], [4.08, 4.75, 4.5], [11.01, 6.24, 5.28], [1.64, 7.54, 6.79], [0.63, 8.99, 4.87], [0.47, 7.51, 2.69], [9.7, 8.43, 1.38], [8.48, 3.35, 8.08], [3.13, 8.96, 10.54], [4.5, 4.98, 8.98], [1.78, 4.72, 7.9], [4.81, 2.55, 2.36], [7.88, 10.3, 10.85], [2.43, 3.46, 1.66], [4.92, 8.96, 3.3], [2.48, 2.64, 4.36], [5.33, 10.69, 10.27], [9.6, 10.58, 8.31], [10.46, 10.11, 10.88], [5.15, 1.96, 9.11], [0.49, 0.53, 9.13], [6.26, 2.26, 6.61], [0.82, 8.96, 9.12], [10.84, 10.41, 2.93], [3.84, 3.42, 6.86], [2.68, 7.08, 4.16], [1.89, 4.88, 10.5], [1.05, 9.53, 0.9], [3.33, 9.53, 5.44], [10.43, 8.43, 7.06], [5.89, 11.14, 5.08], [5.82, 6.91, 4.8], [9.3, 4.04, 3.21], [5.32, 7.58, 9.23]]}}, "density": {"method": "The volume that VASP's r²SCAN gave after the learned potential's quench.", "known_error": "Against 31 measured amorphous metals it was 3% high on average, and its root-mean-square error in a change was 9%.", "g_per_cm3": 16.9}, "resistivity": {"method": "Calculated by the Kubo–Greenwood formula, in r²SCAN without spin, by our plane-wave PAW DFT code, at 500 eV on a shifted 3×3×3 mesh. The formula's delta function is broadened to a half-width of 0.1 eV at 1/e of its height. The conductivity is averaged over the axes. The structure is VASP's relaxed one, with no thermal motion, so the temperature enters only by the Fermi function. Spin–orbit coupling, localisation beyond the cell, and a real sample's impurities, voids and surfaces are left out.", "known_error": "It narrowly missed our bar on 93 measured amorphous metals with under 40% of Mn, Fe and Co. It was about 10% low on average, and the root-mean-square error of the logarithm was 26% (32% among films), against 53% for one constant. By a split made afterwards, the 71 that are based on transition metals give 21% against 28%, with 83% of clearly different pairs in the right order, where our bar is 85%. All ten that measure over 300 µΩ cm came out at 0.4 to 0.7 of that. Only one of the 93 held nitrogen, and none was a boride or phosphide of an early transition metal.", "at_300_k_microohm_cm": 141.0, "at_other_broadenings_microohm_cm": {"0.05 eV": 138.0, "0.2 eV": 140.0, "0.4 eV": 135.0}, "notes_on_the_results": {"cautions": ["Among the checked alloys that were calculated at 100 to 200 µΩ cm, one constant did as well as this method (22%), so a small difference from another such alloy may not be real."]}}, "density_of_states": {"method": "Our sums over the same levels, in r²SCAN without spin, by our plane-wave PAW DFT code, each broadened by exp(−x²/s²) with s = 0.15 eV, and counting both spins.", "known_error": "It wasn't checked against measurements. A measured Sommerfeld coefficient is larger than the bare one, by the electrons' coupling to vibrations and spins.", "at_the_fermi_level_per_ev_and_atom": 0.74}, "run_times": ["r²SCAN ground state and Kubo–Greenwood sums in our DFT code (100 atoms): 300 s on 16 vCPUs (AMD EPYC)."]}